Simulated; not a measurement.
{"formula": "NaScAs2O7", "space_group": "C2", "property": "shifts of the vibrations at Γ with pressure", "method": {"name": "harmonic modes at Γ, from force constants by perturbation theory in r²SCAN, in cells with 2% less and more volume, with the shape and atoms relaxed", "program": "The DFT code, with our own scripts for the modes and their slopes", "known_error": "In our tests on 14 insulators without moments, half of 62 measured slopes, all under 10 cm⁻¹ per GPa, were met within 0.4, and nine in ten within 1.1."}, "notes": ["A Grüneisen parameter is −d ln ν/d ln V, and a slope is that times the frequency over the bulk modulus, both at zero pressure and 0 K.", "Under 50 cm⁻¹ neither a Grüneisen parameter nor a slope counts as a value, since a small error in the forces can change them much.", "In our tests, two codes' Grüneisen parameters differed by up to 0.15 for lines above 170 cm⁻¹, and mostly by up to 0.4 for those from 90 to 150, and none under 90 was compared. For a line near 90 cm⁻¹ that pressure softens fast, they were −5.9 and −4.4.", "Polar modes are taken at their transverse frequencies.", "The cell's angles change too, so the axes' changes needn't add up to the volume's.", "The remaining notes are on the crystal's structure and ground state.", "The gap in r²SCAN is typically 20 to 30% too narrow, by our tests."], "structure": {"cell": {"a": 6.959, "b": 8.74, "c": 4.828, "beta": 101.97}, "sites": [["Na", "2a", 0, 0, 0], ["Sc", "2a", 0, 0.3851, 0], ["As", "4c", 0.2143, 0.7162, 0.414], ["O", "2b", 0, 0.7925, 0.5], ["O", "4c", 0.123, 0.2051, 0.2807], ["O", "4c", 0.1685, 0.5476, 0.2535], ["O", "4c", 0.2384, 0.3531, 0.8039]], "relaxed_in": "r²SCAN", "starting_structure": "a calculated one from the Materials Project"}, "values": {"highest_mode_slope_cm-1_per_GPa": 6.4, "highest_mode_gruneisen_parameter": 0.69, "least_gruneisen_parameter_of_modes_from_50_cm-1": -1.9, "modes": [{"frequency_cm-1": 26, "symmetry": "B", "allowed_in": "Raman and infrared", "gruneisen_parameter": null, "slope_cm-1_per_GPa": null, "kinetic_energy_and_motion": "Na 80%, O 16%"}, {"frequency_cm-1": 110, "symmetry": "A", "allowed_in": "Raman and infrared", "gruneisen_parameter": -1.9, "slope_cm-1_per_GPa": -2.1, "kinetic_energy_and_motion": "O 80%, As 18%; bends As₂O₇ groups"}, {"frequency_cm-1": 111, "symmetry": "B", "allowed_in": "Raman and infrared", "gruneisen_parameter": -1.7, "slope_cm-1_per_GPa": -1.9, "kinetic_energy_and_motion": "O 58%, As 27%"}, {"frequency_cm-1": 147, "symmetry": "A", "allowed_in": "Raman and infrared", "gruneisen_parameter": -0.2, "slope_cm-1_per_GPa": -0.3, "kinetic_energy_and_motion": "O 56%, As 30%"}, {"frequency_cm-1": 151, "symmetry": "B", "allowed_in": "Raman and infrared", "gruneisen_parameter": -0.7, "slope_cm-1_per_GPa": -1.1, "kinetic_energy_and_motion": "O 77%, As 18%"}, {"frequency_cm-1": 188, "symmetry": "B", "allowed_in": "Raman and infrared", "gruneisen_parameter": 0.38, "slope_cm-1_per_GPa": 0.7, "kinetic_energy_and_motion": "O 55%, Na 32%"}, {"frequency_cm-1": 198, "symmetry": "A", "allowed_in": "Raman and infrared", "gruneisen_parameter": -0.67, "slope_cm-1_per_GPa": -1.3, "kinetic_energy_and_motion": "O 56%, As 24%, Sc 20%; bends As₂O₇ groups"}, {"frequency_cm-1": 218, "symmetry": "B", "allowed_in": "Raman and infrared", "gruneisen_parameter": 0.76, "slope_cm-1_per_GPa": 1.7, "kinetic_energy_and_motion": "O 46%, Sc 25%, Na 16%"}, {"frequency_cm-1": 253, "symmetry": "A", "allowed_in": "Raman and infrared", "gruneisen_parameter": 1.69, "slope_cm-1_per_GPa": 4.3, "kinetic_energy_and_motion": "Na 58%, O 29%"}, {"frequency_cm-1": 259, "symmetry": "B", "allowed_in": "Raman and infrared", "gruneisen_parameter": 0.25, "slope_cm-1_per_GPa": 0.7, "kinetic_energy_and_motion": "O 51%, Sc 21%; bends As₂O₇ groups"}, {"frequency_cm-1": 277, "symmetry": "B", "allowed_in": "Raman and infrared", "gruneisen_parameter": 0.95, "slope_cm-1_per_GPa": 2.6, "kinetic_energy_and_motion": "O 60%, Sc 20%, As 17%; bends As₂O₇ groups"}, {"frequency_cm-1": 299, "symmetry": "A", "allowed_in": "Raman and infrared", "gruneisen_parameter": 0.68, "slope_cm-1_per_GPa": 2.0, "kinetic_energy_and_motion": "O 73%, Na 17%; bends As₂O₇ groups"}, {"frequency_cm-1": 313, "symmetry": "B", "allowed_in": "Raman and infrared", "gruneisen_parameter": 0.38, "slope_cm-1_per_GPa": 1.2, "kinetic_energy_and_motion": "O 81%, Sc 17%; bends As₂O₇ groups"}, {"frequency_cm-1": 320, "symmetry": "A", "allowed_in": "Raman and infrared", "gruneisen_parameter": 1.71, "slope_cm-1_per_GPa": 5.5, "kinetic_energy_and_motion": "Sc 48%, O 46%; stretches Sc–O"}, {"frequency_cm-1": 323, "symmetry": "B", "allowed_in": "Raman and infrared", "gruneisen_parameter": 1.94, "slope_cm-1_per_GPa": 6.3, "kinetic_energy_and_motion": "O 33%, Na 25%, Sc 24%"}, {"frequency_cm-1": 355, "symmetry": "A", "allowed_in": "Raman and infrared", "gruneisen_parameter": 0.14, "slope_cm-1_per_GPa": 0.5, "kinetic_energy_and_motion": "O 68%, As 28%; bends As₂O₇ groups"}, {"frequency_cm-1": 370, "symmetry": "B", "allowed_in": "Raman and infrared", "gruneisen_parameter": 1.25, "slope_cm-1_per_GPa": 4.6, "kinetic_energy_and_motion": "O 49%, Sc 28%, As 22%; stretches Sc–O"}, {"frequency_cm-1": 382, "symmetry": "A", "allowed_in": "Raman and infrared", "gruneisen_parameter": 1.19, "slope_cm-1_per_GPa": 4.6, "kinetic_energy_and_motion": "O 56%, As 36%; bends As₂O₇ groups"}, {"frequency_cm-1": 396, "symmetry": "B", "allowed_in": "Raman and infrared", "gruneisen_parameter": 1.02, "slope_cm-1_per_GPa": 4.1, "kinetic_energy_and_motion": "O 81%; bends As₂O₇ groups"}, {"frequency_cm-1": 414, "symmetry": "A", "allowed_in": "Raman and infrared", "gruneisen_parameter": 0.42, "slope_cm-1_per_GPa": 1.8, "kinetic_energy_and_motion": "O 79%; bends As₂O₇ groups"}, {"frequency_cm-1": 444, "symmetry": "A", "allowed_in": "Raman and infrared", "gruneisen_parameter": 1.29, "slope_cm-1_per_GPa": 5.7, "kinetic_energy_and_motion": "O 92%; bends As₂O₇ groups"}, {"frequency_cm-1": 469, "symmetry": "B", "allowed_in": "Raman and infrared", "gruneisen_parameter": 1.57, "slope_cm-1_per_GPa": 7.4, "kinetic_energy_and_motion": "O 74%; bends As₂O₇ groups"}, {"frequency_cm-1": 520, "symmetry": "A", "allowed_in": "Raman and infrared", "gruneisen_parameter": 0.57, "slope_cm-1_per_GPa": 3.0, "kinetic_energy_and_motion": "O 72%, As 28%; stretches As–O symmetrically"}, {"frequency_cm-1": 780, "symmetry": "B", "allowed_in": "Raman and infrared", "gruneisen_parameter": 0.94, "slope_cm-1_per_GPa": 7.3, "kinetic_energy_and_motion": "O 91%; stretches As–O"}, {"frequency_cm-1": 846, "symmetry": "A", "allowed_in": "Raman and infrared", "gruneisen_parameter": 0.8, "slope_cm-1_per_GPa": 6.8, "kinetic_energy_and_motion": "O 82%, As 18%; stretches As–O antisymmetrically"}, {"frequency_cm-1": 851, "symmetry": "B", "allowed_in": "Raman and infrared", "gruneisen_parameter": 0.76, "slope_cm-1_per_GPa": 6.5, "kinetic_energy_and_motion": "O 79%, As 21%; stretches As–O antisymmetrically"}, {"frequency_cm-1": 865, "symmetry": "B", "allowed_in": "Raman and infrared", "gruneisen_parameter": 0.86, "slope_cm-1_per_GPa": 7.5, "kinetic_energy_and_motion": "O 81%, As 19%; stretches As–O antisymmetrically"}, {"frequency_cm-1": 869, "symmetry": "A", "allowed_in": "Raman and infrared", "gruneisen_parameter": 0.76, "slope_cm-1_per_GPa": 6.7, "kinetic_energy_and_motion": "O 81%, As 19%; stretches As–O antisymmetrically"}, {"frequency_cm-1": 902, "symmetry": "B", "allowed_in": "Raman and infrared", "gruneisen_parameter": 0.73, "slope_cm-1_per_GPa": 6.6, "kinetic_energy_and_motion": "O 99%; stretches As–O"}, {"frequency_cm-1": 918, "symmetry": "A", "allowed_in": "Raman and infrared", "gruneisen_parameter": 0.69, "slope_cm-1_per_GPa": 6.4, "kinetic_energy_and_motion": "O 96%; stretches As–O symmetrically"}], "bulk_modulus_GPa": 100, "percent_change_of_axes_for_1_percent_of_volume": {"a": 0.35, "b": 0.41, "c": 0.26}}, "ground_state": {"method": "r²SCAN", "program": "dft", "energy_above_hull_meV_per_atom": 0, "magnetic_order": "none"}, "notes_on_the_results": {"notes": ["The line at 26 cm⁻¹ moves too unevenly on the two sides to have a single slope. Squeezing and stretching give Grüneisen parameters of 18.33 and 10.10. Any other figure for such a line is the mean of the two sides', and counts as no value.", "A separate calculation of its harmonic spectrum, by frozen waves, found no imaginary mode at its own wavevectors."]}, "run_times": {"this_property": ["r²SCAN relaxation in a fixed cell, 7 runs (11 atoms, 288 k-points): from 18 s (3 steps) to 37 s (6 steps) on 16 vCPUs (AMD EPYC), summing to 2.9 min.", "r²SCAN DFPT Γ-point phonons with their ground state, 3 runs (11 atoms, 75 k-points): 18 to 28 s each on 16 vCPUs (Intel Xeon), summing to 70 s.", "Together these used 65 vCPU-minutes."]}}